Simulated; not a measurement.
{"film": "amorphous GeO₂", "guest": "Be", "charge": "0", "method": "Plane-wave PAW DFT in our DFT code, at Γ, in fixed periodic cells with one added atom of the guest. Many starts were proposed by a learned potential, and r²SCAN found every structure here, with a cutoff of 330 eV, coarse grids and a held total spin. Energies are single points at those structures, with a free spin and the program's search for lower electronic states, in r²SCAN, r²SCAN+rVV10 and PBEsol at 570 eV, and in HSE06 and DD-PBE0 at 510 eV. (The cutoffs are smooth, and the program's warnings quote their upper ends, 10% higher.) Another method may prefer another site, spin or path than r²SCAN's. DD-PBE0 is PBE0 with 1/ε∞ of exact exchange, here 0.4. A full shell with a wide gap was tested for a magnetic state only in r²SCAN. There is no spin–orbit coupling, and no thermal or zero-point term. A cell's highest filled and lowest empty Kohn–Sham levels are given where they lie at the guest, shifted for its images, which can put them outside the gap.", "cells": "The film is modelled by 6 periodic cells, with no surface, which were chosen from 11 for a low energy and a wide gap. First the learned potential PET-MAD-S 1.6 quenched them from the melt at a median rate of about 60 K/ps, with springs to keep hot anions from pairing. r²SCAN, in an earlier build of our DFT code, then aged each by keeping whichever of over 100 local disturbances lowered it, and r²SCAN+rVV10 relaxed it to zero stress. This record uses 2 of them.", "check_against_measurements": "This film and charge haven't been checked. In the method's main check, which it missed, singly charged ions' barriers in SiO₂ and As₂Se₃ were about a quarter too low. Six looser comparisons were from 56% too low to 31% too high, and four disputed or doubtful measurements were missed by factors of 2 to 9.", "known_errors": "Cells' barriers scatter by a median 21% of their mean. A missed chain leaves a barrier too high, and a missed site too low. Searched twice as hard from another seed, 11 barriers under 2.8 eV moved by a mean of 7% (37% at worst). Higher ones are usually too high: 11 moved by a mean of 12% (39% at worst), mostly downwards. The RPA, at r²SCAN's structures, differed from 113 full shells' barriers by a mean of 4%, and VASP's r²SCAN from 14 barriers by 1%. In cells four times as large, 9 barriers at charge +1 moved by a mean of 1.4%, and 3 other saddles weren't found again. Real films have rarer and deeper traps, and other defects, than a few small cells do.", "film_alone": {"atoms_in_a_cell": {"Ge": 36, "O": 72}, "density_g_per_cm3": 3.45, "r²SCAN_permittivity_at_Γ_as_a_median_of_three_cells": {"static": 5.12, "optical": 2.5}, "gap_at_Γ_eV": {"r²SCAN": 4.08, "r²SCAN+rVV10": 4.04, "PBEsol": 3.39, "HSE06": 5.33, "DD-PBE0": 7.73}}, "definitions": "A cell's barrier is the highest top on the lowest chain of hops found that takes the guest from its lowest site to a site at least 10 Å away, and counts from the lowest site. The search, in r²SCAN, pulled the guest from the low sites in many directions, ran elastic bands between some of them, converged the saddles that mattered, and relaxed to both sides of each. The other methods were run only at the first site and r²SCAN's one or two highest tops, so they can miss their own highest. It's that atom's own barrier, with no field and no other defect. The charge is the whole cell's, and the barrier has no correction for its images. The film's strain energy is that of its atoms as they stand, with the guest taken away, over the untouched film. Its lasting change compares the last site with the first, each emptied and relaxed. Two of the film's atoms count as bonded up to 0.33 Å over their covalent radii's sum, unless both are Si, Ge, B or P and they share two or more N, O or C neighbours. A bond is listed as broken or made only if their distance also changes by over 0.5 Å, and a metal's contacts with metals, Si or Ge aren't listed.", "this_charge's_mean_energy_over_the_stablest_at_mid-gap_eV": {"r²SCAN": 0.0, "HSE06": 0.36}, "mean_barrier_eV": {"r²SCAN": 3.38, "r²SCAN+rVV10": 3.35, "PBEsol": 2.9, "HSE06": 3.62, "DD-PBE0": 4.06}, "methods_spread_percent_of_r²SCAN's": 34, "methods_agree_on_the_cells'_order": true, "rates": {"about": "log₁₀ of the rate a second of such a move, from each method's mean barrier, with an assumed prefactor of 10¹³ a second, no field, and the film and the charge unchanged. An error of 0.2 eV is 1.5 powers of ten at 400 °C.", "100 °C": {"r²SCAN": -32.7, "r²SCAN+rVV10": -32.2, "PBEsol": -26.2, "HSE06": -35.9, "DD-PBE0": -41.8, "r²SCAN's_slowest_and_fastest_cells": [-37.1, -28.2]}, "400 °C": {"r²SCAN": -12.3, "r²SCAN+rVV10": -12.1, "PBEsol": -8.7, "HSE06": -14.1, "DD-PBE0": -17.4, "r²SCAN's_slowest_and_fastest_cells": [-14.8, -9.8]}}, "by_cell": {"cell 1": {"search": "13 paths that a learned potential proposed, 273 pulls (69 of them drawing together atoms of the film that had lost a bond) and 12 bands met 258 sites and 53 converged saddles, in 16,408 force calls, of which the last 7,316 gained little or nothing.", "barrier_eV": {"r²SCAN": 3.71, "r²SCAN+rVV10": 3.67, "PBEsol": 3.38, "HSE06": 3.9, "DD-PBE0": 4.24}, "r²SCAN": {"lowest_site": {"film's_bonds_changed": {"broken": {"Ge–O": 1}}, "neighbours_Å": "O 1.46, O 1.59, O 1.61", "guest's_Bader_charge_e": 1.77, "cell's_moment_μB": 0, "highest_filled_level": {"over_the_film's_valence_edge_eV": 0.75, "share_on_the_guest": 0.01}, "film's_strain_energy_eV": 5.96, "atoms_within_3.6_Å_of_the_guest_xyz": "O 0.70 0.86 -0.95; O -0.26 -1.56 0.17; O -0.99 0.46 1.18; O 2.31 -0.55 0.80; Ge -1.15 -1.43 1.96; Ge -2.44 1.44 0.92; Ge 0.73 1.90 -2.28; Ge -0.22 -3.07 -0.68; O 0.45 -1.68 2.74; O -2.46 2.19 -0.65; Ge 2.04 -1.09 2.48; O -0.85 1.72 -3.03"}, "highest_top": {"distance_from_the_lowest_site_Å": 10.0, "film's_bonds_changed_since_then": {"broken": {"Ge–O": 3}, "made": {"Ge–O": 2}}, "neighbours_Å": "O 1.47, O 1.64, O 1.68", "guest's_Bader_charge_e": 1.77, "cell's_moment_μB": 0, "film's_strain_energy_eV": 8.8, "atoms_within_3.6_Å_of_the_guest_xyz": "O -0.07 1.25 -0.76; O 1.41 -0.82 -0.16; O -1.34 -0.73 0.71; Ge 0.62 1.47 -2.32; O -0.37 -1.76 -2.26; Ge 1.52 -2.38 0.71; O 0.60 -1.98 2.14; Ge -1.13 -2.07 2.00; Ge -3.03 0.07 0.76; Ge 2.73 -0.59 -1.42; O 1.98 1.72 1.93; O -3.14 0.79 -0.81; O 2.06 0.45 -2.61"}, "hops": [{"top_eV": 2.04, "neighbours_at_the_top_Å": "O 1.46, O 1.56, O 1.62", "next_site_eV": 0.29, "neighbours_there_Å": "O 1.51, O 1.60, O 1.68, O 1.75", "guest_moves_Å": 1.4, "film's_largest_move_Å": 1.7, "lesser_sites_passed": 2}, {"top_eV": 3.0, "neighbours_at_the_top_Å": "O 1.48, O 1.51, O 1.60", "next_site_eV": 0.85, "neighbours_there_Å": "O 1.48, O 1.59, O 1.61", "guest_moves_Å": 2.5, "film's_largest_move_Å": 2.1, "lesser_sites_passed": 2}, {"top_eV": 2.57, "neighbours_at_the_top_Å": "O 1.46, O 1.63, O 2.21, Ge 2.24", "next_site_eV": 2.05, "neighbours_there_Å": "O 1.48, O 1.67, O 1.74, Ge 2.40", "guest_moves_Å": 3.1, "film's_largest_move_Å": 1.8, "lesser_sites_passed": 1}, {"top_eV": 3.59, "neighbours_at_the_top_Å": "O 1.50, O 1.55, O 1.68", "next_site_eV": 0.62, "neighbours_there_Å": "O 1.46, O 1.60, O 1.60", "guest_moves_Å": 2.0, "film's_largest_move_Å": 2.3, "lesser_sites_passed": 3}, {"top_eV": 3.53, "top_is": "the highest point of a pull or a band, as no saddle converged", "neighbours_at_the_top_Å": "O 1.48, O 1.63, O 2.19", "next_site_eV": 1.49, "neighbours_there_Å": "O 1.50, O 1.51, O 1.67", "guest_moves_Å": 3.7, "film's_largest_move_Å": 1.7, "lesser_sites_passed": 4}, {"top_eV": 3.71, "neighbours_at_the_top_Å": "O 1.47, O 1.64, O 1.68", "next_site_eV": 2.58, "neighbours_there_Å": "O 1.50, O 1.76, O 1.79, O 1.82", "guest_moves_Å": 2.1, "film's_largest_move_Å": 1.6}], "film's_bonds_changed_at_the_end": {"broken": {"Ge–O": 2}, "made": {"Ge–O": 2}}, "lasting_change_in_the_film_eV": -0.52}}, "cell 2": {"search": "18 paths that a learned potential proposed, 572 pulls (151 of them drawing together atoms of the film that had lost a bond) and 20 bands met 347 sites and 66 converged saddles, in 28,375 force calls, of which the last 7,346 gained little or nothing.", "barrier_eV": {"r²SCAN": 3.05, "r²SCAN+rVV10": 3.03, "PBEsol": 2.43, "HSE06": 3.35, "DD-PBE0": 3.89}, "r²SCAN": {"lowest_site": {"film's_bonds_changed": {"broken": {"Ge–O": 1}}, "neighbours_Å": "O 1.47, O 1.55, O 1.59", "guest's_Bader_charge_e": 1.76, "cell's_moment_μB": 0, "highest_filled_level": {"over_the_film's_valence_edge_eV": 0.86, "share_on_the_guest": 0.01}, "film's_strain_energy_eV": 5.59, "atoms_within_3.6_Å_of_the_guest_xyz": "O 0.23 0.58 1.33; O 1.02 -0.56 -1.03; O -1.18 0.46 -0.97; Ge 0.22 0.78 -2.44; Ge 0.13 2.28 1.56; O 0.83 2.23 -1.47; Ge -2.04 1.94 -0.55; Ge 2.71 -0.99 -1.11; O -1.05 2.97 0.46; O -3.17 -0.67 1.49"}, "highest_top": {"distance_from_the_lowest_site_Å": 4.9, "film's_bonds_changed_since_then": {"made": {"Ge–O": 1}}, "neighbours_Å": "O 1.56, O 1.57, O 1.57", "guest's_Bader_charge_e": 1.76, "cell's_moment_μB": 0, "film's_strain_energy_eV": 5.02, "atoms_within_3.6_Å_of_the_guest_xyz": "O -0.03 0.38 -1.51; O 0.67 -1.30 0.60; O -1.21 0.79 0.62; Ge -1.37 1.64 -1.21; O -1.93 -1.86 -0.11; Ge -0.71 -2.51 0.90; O 1.29 1.10 2.26; Ge 0.71 -1.43 -2.38; O 2.32 -1.09 -1.58; Ge 2.30 -1.71 1.35; Ge -2.04 1.12 2.15; O 2.76 1.83 0.05; O -2.82 0.84 -1.84; O -1.08 -2.26 2.56"}, "hops": [{"top_eV": 3.01, "neighbours_at_the_top_Å": "O 1.58, O 1.65, O 1.68, O 1.70", "next_site_eV": 0.33, "neighbours_there_Å": "O 1.51, O 1.64, O 1.71, O 1.81", "guest_moves_Å": 5.4, "film's_largest_move_Å": 2.3, "lesser_sites_passed": 8}, {"top_eV": 3.05, "neighbours_at_the_top_Å": "O 1.56, O 1.57, O 1.57", "next_site_eV": 0.26, "neighbours_there_Å": "O 1.60, O 1.62, O 1.64, O 1.64", "guest_moves_Å": 3.1, "film's_largest_move_Å": 1.8, "lesser_sites_passed": 1}, {"top_eV": 2.43, "neighbours_at_the_top_Å": "O 1.53, O 1.58, O 1.81", "next_site_eV": 1.19, "neighbours_there_Å": "O 1.47, O 1.64, O 1.65", "guest_moves_Å": 4.0, "film's_largest_move_Å": 2.0, "lesser_sites_passed": 6}, {"top_eV": 2.86, "top_is": "the highest point of a pull or a band, as no saddle converged", "neighbours_at_the_top_Å": "O 1.56, O 1.74, O 1.91", "next_site_eV": 1.04, "neighbours_there_Å": "O 1.52, O 1.53, O 1.86", "guest_moves_Å": 1.5, "film's_largest_move_Å": 1.4}, {"top_eV": 2.32, "top_is": "the highest point of a pull or a band, as no saddle converged", "neighbours_at_the_top_Å": "O 1.51, O 1.61, O 2.00, O 2.03", "next_site_eV": 0.73, "neighbours_there_Å": "O 1.52, O 1.69, O 1.72, O 1.73", "guest_moves_Å": 1.8, "film's_largest_move_Å": 1.3}, {"top_eV": 2.87, "neighbours_at_the_top_Å": "O 1.49, O 1.58, O 1.97, O 2.14", "next_site_eV": 1.91, "neighbours_there_Å": "O 1.47, O 1.58, O 1.58", "guest_moves_Å": 4.9, "film's_largest_move_Å": 2.5, "lesser_sites_passed": 8}], "film's_bonds_changed_at_the_end": {"broken": {"Ge–O": 5}, "made": {"Ge–O": 7}}, "lasting_change_in_the_film_eV": 1.32}}}, "doubts": ["Some of these results are doubtful; see the notes after them."], "notes_on_the_results": {"doubts": ["At the highest top in cell 1, in r²SCAN, r²SCAN+rVV10 and PBEsol, an electron lies in the film, away from the guest.", "In cell 1 the guest leaves the film damaged, so a lower way probably exists, which may be a collective one.", "At the highest top in cell 2, in r²SCAN, r²SCAN+rVV10, PBEsol, HSE06 and DD-PBE0, an electron lies in the film, away from the guest.", "At the highest top in cell 2, the state in DD-PBE0 has opposite spins on different atoms, but the structure was found without spin.", "In cell 2 the guest leaves the film damaged, so a lower way probably exists, which may be a collective one."]}, "run_times": ["further relaxations at one charge, in r²SCAN at the searches' cutoff, in our DFT code, 2 runs (109 atoms): 64 to 90 s each on one H100.", "a stretch of the search for hops, in r²SCAN at the searches' cutoff, in our DFT code, 5 runs (109 atoms): 561 to 1,522 s each on one H100.", "searches for saddles and their ends with a learned potential, and not DFT, 4 runs (109 atoms): 510 to 638 s each on one shared H100.", "saddles from proposed paths, in r²SCAN at the searches' cutoff, in our DFT code, 2 runs (109 atoms): 420 to 441 s each on one H100.", "single points in r²SCAN, with the search for lower states, in our DFT code, 8 runs (108 to 109 atoms): 77 to 1,615 s each on 8 vCPUs (AMD EPYC 9755).", "single points in r²SCAN, then r²SCAN+rVV10, then PBEsol, with the search for lower states, in our DFT code, 6 runs (109 atoms): 136 to 848 s each on 8 vCPUs (AMD EPYC 9755).", "single points in HSE06, then DD-PBE0, with the search for lower states, in our DFT code, 6 runs (109 atoms): 16 to 63 s each on one H100.", "relaxations of the film with the guest taken out, in r²SCAN at the searches' cutoff, in our DFT code, 2 runs (108 atoms): 874 to 955 s each on 4 vCPUs (AMD EPYC 9755).", "bands that could complete a lower chain, in r²SCAN at the searches' cutoff, in our DFT code (109 atoms): 46 s on one H100."]}